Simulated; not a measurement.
{"series": "H that leaves one passivated site, to end in a nearby bond (at H183, a dangling bond on Si, backed by three C) in a stack of SiO₂ on the polar faces of 4H-SiC (model 3), by the charge", "what_changes": "the charge", "about": "These values are gathered from the members' own records, and the series may have further members that aren't given here. A pair of members is compared in the methods that have both. The methods disagree on it if two put it in opposite orders, each by more than any stated margin, and it's otherwise too close to tell if one is within that margin. Signs are counted likewise. A percentage is null where the mean size is within the margin. Agreement between methods doesn't show that they're right.", "quantities": [{"quantity": "the reverse barrier, in eV", "methods_and_checks": [{"for": ["no added charge"], "about": "Plane-wave PAW DFT, with waves that fade out about a cutoff of 510 eV and end at 561, the one k-point (¼, ¼, ¼) and 0.01 eV of Gaussian smearing. A learned potential proposed each route, and r²SCAN and HSE06 each relaxed its ends and its elastic band, unless a member's note says otherwise. The other hybrids are single points on HSE06's path, and the other functionals on r²SCAN's. Each member has its own lowest route, so the partner atoms can differ, as well as what the series changes. A route has a start and an end. Each is this route's own local minimum, with the reactants or the products side by side, and their lowest form can lie well under it. Against 10 measured activation energies of H₂'s reaction with dangling bonds and of the H's loss, with zero-point terms, HSE06 was 0.35 eV off on average (16% of their size). That missed our marks, but beat predicting no change between like cases. The others' mean misses were: HISS 0.36 eV (17%), r²SCAN 0.39 eV (18%). At the Si and Ge of a channel, its barriers counted from H₂ in the gas were on average 0.33 eV too low (21%), and its energies to free an H atom 0.48 eV too high (18%). Some of the measured barriers count from H₂ dissolved in the oxide, which could move that first error by 0.1 eV (6%) either way. Those are all in Si, SiGe, SiC or SiO₂, and no other material's, passivant's or step's energy was checked."}, {"for": ["+1"], "about": "Plane-wave PAW DFT, with waves that fade out about a cutoff of 510 eV and end at 561, the one k-point (¼, ¼, ¼) and 0.01 eV of Gaussian smearing. A learned potential proposed each route, and r²SCAN and HSE06 each relaxed its ends and its elastic band, unless a member's note says otherwise. The other hybrids are single points on HSE06's path, and the other functionals on r²SCAN's. Each member has its own lowest route, so the partner atoms can differ, as well as what the series changes. A route has a start and an end. Each is this route's own local minimum, with the reactants or the products side by side, and their lowest form can lie well under it. Against 10 measured activation energies of H₂'s reaction with dangling bonds and of the H's loss, with zero-point terms, HSE06 was 0.35 eV off on average (16% of their size). That missed our marks, but beat predicting no change between like cases. The others' mean misses were: HISS 0.36 eV (17%), r²SCAN 0.39 eV (18%). At the Si and Ge of a channel, its barriers counted from H₂ in the gas were on average 0.33 eV too low (21%), and its energies to free an H atom 0.48 eV too high (18%). Some of the measured barriers count from H₂ dissolved in the oxide, which could move that first error by 0.1 eV (6%) either way. Those are all in Si, SiGe, SiC or SiO₂, and no other material's, passivant's or step's energy was checked. For SiO₂ on the polar faces of 4H-SiC (model 3), the HSE06 barrier for holes from 4H-SiC into amorphous SiO₂, at its (0001) face, is 0.30 eV (11%) under the median of 4 laboratories' measurements, which span 1.1 eV. For SiO₂ on the polar faces of 4H-SiC (model 3), the HSE06 barrier for electrons from the valence edge of 4H-SiC into amorphous SiO₂, at its (0001) face, is 1.05 eV (18%) under one laboratory's measurement."}], "members": [{"member": "no added charge", "note": "It breaks Si179–H281. It forms C153–H281. In HSE06 and r²SCAN H281 ends on C153 alone, and not midway in a bond.", "HSE06": 0.31, "HISS": 0.29, "r²SCAN": 0.26, "RPBE": 0.32}, {"member": "+1", "note": "It breaks Si150–C165 and Si179–H281. It forms C165–H281. In HSE06 and r²SCAN H281 ends on C165 alone, and not midway in a bond.", "HSE06": 0.98, "HISS": 1.01, "r²SCAN": 0.97}], "agreement": {"margin": 0.05, "all methods": {"on_each_member's_sign": {"agree": 2, "disagree": 0}, "on_each_pair's_order": {"agree": 1, "disagree": 0}}, "HISS against HSE06": {"on_each_member's_sign": {"agree": 2, "disagree": 0}, "on_each_pair's_order": {"agree": 1, "disagree": 0}, "mean_difference": 0.005, "mean_absolute_difference_as_percent_of_the_mean_size": 3.9, "mean_absolute_difference_in_changes_between_members_as_percent_of_their_mean_size": 7.5}, "r²SCAN against HSE06": {"on_each_member's_sign": {"agree": 2, "disagree": 0}, "on_each_pair's_order": {"agree": 1, "disagree": 0}, "mean_difference": -0.03, "mean_absolute_difference_as_percent_of_the_mean_size": 4.7, "mean_absolute_difference_in_changes_between_members_as_percent_of_their_mean_size": 6.0}}}, {"quantity": "the top's height over the separated reactants, with the site neutral, any molecule in the gas and any carrier at the band edge of 4H-SiC, in eV", "methods_and_checks": [{"for": ["no added charge"], "about": "Plane-wave PAW DFT, with waves that fade out about a cutoff of 510 eV and end at 561, the one k-point (¼, ¼, ¼) and 0.01 eV of Gaussian smearing. A learned potential proposed each route, and r²SCAN and HSE06 each relaxed its ends and its elastic band, unless a member's note says otherwise. The other hybrids are single points on HSE06's path, and the other functionals on r²SCAN's. Each member has its own lowest route, so the partner atoms can differ, as well as what the series changes. A route has a start and an end. Each is this route's own local minimum, with the reactants or the products side by side, and their lowest form can lie well under it. Against 10 measured activation energies of H₂'s reaction with dangling bonds and of the H's loss, with zero-point terms, HSE06 was 0.35 eV off on average (16% of their size). That missed our marks, but beat predicting no change between like cases. The others' mean misses were: HISS 0.36 eV (17%), r²SCAN 0.39 eV (18%). At the Si and Ge of a channel, its barriers counted from H₂ in the gas were on average 0.33 eV too low (21%), and its energies to free an H atom 0.48 eV too high (18%). Some of the measured barriers count from H₂ dissolved in the oxide, which could move that first error by 0.1 eV (6%) either way. Those are all in Si, SiGe, SiC or SiO₂, and no other material's, passivant's or step's energy was checked."}, {"for": ["+1"], "about": "Plane-wave PAW DFT, with waves that fade out about a cutoff of 510 eV and end at 561, the one k-point (¼, ¼, ¼) and 0.01 eV of Gaussian smearing. A learned potential proposed each route, and r²SCAN and HSE06 each relaxed its ends and its elastic band, unless a member's note says otherwise. The other hybrids are single points on HSE06's path, and the other functionals on r²SCAN's. Each member has its own lowest route, so the partner atoms can differ, as well as what the series changes. A route has a start and an end. Each is this route's own local minimum, with the reactants or the products side by side, and their lowest form can lie well under it. Against 10 measured activation energies of H₂'s reaction with dangling bonds and of the H's loss, with zero-point terms, HSE06 was 0.35 eV off on average (16% of their size). That missed our marks, but beat predicting no change between like cases. The others' mean misses were: HISS 0.36 eV (17%), r²SCAN 0.39 eV (18%). At the Si and Ge of a channel, its barriers counted from H₂ in the gas were on average 0.33 eV too low (21%), and its energies to free an H atom 0.48 eV too high (18%). Some of the measured barriers count from H₂ dissolved in the oxide, which could move that first error by 0.1 eV (6%) either way. Those are all in Si, SiGe, SiC or SiO₂, and no other material's, passivant's or step's energy was checked. For SiO₂ on the polar faces of 4H-SiC (model 3), the HSE06 barrier for holes from 4H-SiC into amorphous SiO₂, at its (0001) face, is 0.30 eV (11%) under the median of 4 laboratories' measurements, which span 1.1 eV. For SiO₂ on the polar faces of 4H-SiC (model 3), the HSE06 barrier for electrons from the valence edge of 4H-SiC into amorphous SiO₂, at its (0001) face, is 1.05 eV (18%) under one laboratory's measurement."}], "members": [{"member": "no added charge", "note": "It breaks Si179–H281. It forms C153–H281. In HSE06 and r²SCAN H281 ends on C153 alone, and not midway in a bond.", "HSE06": 4.28, "HISS": 4.5, "r²SCAN": 4.27, "RPBE": 4.13}, {"member": "+1", "note": "It breaks Si150–C165 and Si179–H281. It forms C165–H281. In HSE06 and r²SCAN H281 ends on C165 alone, and not midway in a bond.", "HSE06": 1.98, "HISS": 1.81, "r²SCAN": 2.33}], "agreement": {"margin": 0.05, "all methods": {"on_each_member's_sign": {"agree": 2, "disagree": 0}, "on_each_pair's_order": {"agree": 1, "disagree": 0}}, "HISS against HSE06": {"on_each_member's_sign": {"agree": 2, "disagree": 0}, "on_each_pair's_order": {"agree": 1, "disagree": 0}, "mean_difference": 0.025, "mean_absolute_difference_as_percent_of_the_mean_size": 6.2, "mean_absolute_difference_in_changes_between_members_as_percent_of_their_mean_size": 17.0}, "r²SCAN against HSE06": {"on_each_member's_sign": {"agree": 2, "disagree": 0}, "on_each_pair's_order": {"agree": 1, "disagree": 0}, "mean_difference": 0.17, "mean_absolute_difference_as_percent_of_the_mean_size": 5.8, "mean_absolute_difference_in_changes_between_members_as_percent_of_their_mean_size": 15.7}}}]}